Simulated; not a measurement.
{"material": "amorphous SiO₂/largely crystalline HfO₂ with an oxide layer of 50% Li and 50% Lu", "family": "dipole layers between amorphous silica and largely crystalline hafnia", "design": {"dopant": "Li", "codopant": "Lu", "share": 50}, "added_cations_1e14_per_cm2": {"Li": 3.63, "Lu": 3.63}, "method": "Learned potentials made this structure. NEP89 quenched the two films, and PET-MAD relaxed them, and then, with every mass set to 25 u, melted the middle of the stack at 5000 K, held it at 3200 K for 4.5 ps, cooled it to 1400 K in 9 ps and then to 100 K, and relaxed it. r²SCAN at 500 eV (PAW, Γ point, dipole correction) then relaxed it for up to 12 steps, towards 0.12 eV/Å. Atoms tagged 0 stayed where the potentials put them, and those tagged 2 moved as one body. The undoped stacks' and crystalline oxides' values were calculated beforehand in the DFT code, with the same PAW files. A threshold shift is the vacuum step of a blank, which is the same stack with a layer of HfO₂, less this stack's.", "check_against_measurements": "This method missed its check: for six elements, differences between mean shifts were 0.32 V off, where 0.25 was allowed and predicting no change gives 0.44. That supports a large change's direction, and not its size. The other quantities are unchecked. No measured shift was compared for Li. No measured shift was compared for Lu.", "limits": "There is no silicon channel, gate metal or fixed charge, and the layer was put at the interface by hand. The potentials have no explicit long-range electrostatics. PET-MAD's energies favour large dipoles more than r²SCAN's do, so it probably exaggerates differences between layers. The slab's free faces can set its gap. The melt's height is fixed by an assumed volume for each oxide, which the added thickness mostly repeats.", "note": "This is one small glass. Its step scatters from glass to glass by 0.6 to 1.2 V, depending on the layer, so only the mean of many is a prediction. A state's shares are as the DFT code divides it among the atoms, and another division would give other shares.", "zero_of_the_shifts": "The blank only adds HfO₂ to HfO₂, which should shift nothing, yet its vacuum step lies 0.26 ± 0.05 V from that of the stack with no layer, for an unknown cause. So the zero of these shifts is unsure by about that much, and those from the blank were mostly more negative than the measured ones.", "threshold_shift_of_all_cells_V": {"mean": -0.632, "standard_error": 0.084, "cells": 128, "mean_from_the_stack_with_no_layer": -0.367}, "r2SCAN": {"vacuum_step_hafnia_less_silica_eV": -2.692, "slab_gap_eV": 3.054, "highest_filled_state_shares": {"O": 0.9, "Si": 0.02, "Hf": 0.0, "Li": 0.01, "Lu": 0.06}, "lowest_empty_state_shares": {"O": 0.39, "Si": 0.0, "Hf": 0.61, "Li": 0.0, "Lu": 0.0}, "threshold_shift_V": 0.769, "largest_force_left_eV_per_angstrom": 0.502, "dopants": {"Li": {"effective_coordination_number": 3.17, "oxygen_bond_angstrom": 1.942, "share_of_its_oxygens_on_Si": 0.77, "share_of_its_oxygens_on_Hf": 0.23}, "Lu": {"effective_coordination_number": 5.06, "oxygen_bond_angstrom": 2.205, "share_of_its_oxygens_on_Si": 0.63, "share_of_its_oxygens_on_Hf": 0.42}}, "Si_O_Si_bridges": 41, "oxygens_on_one_Si": 14, "O_O_bonds": 0}, "structure_from_the_learned_potentials": {"cell_angstrom": [10.5, 10.5, 28.0], "elements": "O O O O O Si O Si O O O O Si O Si O Si O Si O O O O Si O Si Si Si O Si O O O Si O Si Si O Si Si O O Si O O Si O Si O O O O O O O Si Si O O O O Si O O O O O O Si O O Si O O O O Hf O Hf Hf Hf Hf O O O O O O O Hf O O O O O O Hf O Hf Hf O O O O O O Hf O O O O Hf O Hf O O O Hf O Hf O O O O Hf O O O O O Hf Hf Hf O O Hf Hf O O Hf O Hf Hf Hf O O O Li Li O O Li Lu O O Lu O Lu Lu Li", "tags": "1110100010101001100111111110100100011111110100100011001110100000010000101121112222212122212111212212111121221121212122222211221222121111121121121111111111111111", "positions_angstrom": [[4.069, 1.949, 10.196], [2.622, 7.753, 9.985], [7.015, 5.734, 12.211], [7.817, 4.798, 8.047], [1.471, 5.536, 10.294], [1.522, 1.25, 6.296], [5.402, 3.393, 7.79], [4.64, 0.647, 6.427], [1.984, 4.524, 14.173], [2.52, 8.545, 5.476], [4.382, 4.467, 9.863], [1.077, 5.396, 6.777], [4.438, 0.524, 9.525], [9.558, 6.74, 8.008], [8.636, 4.002, 6.891], [9.634, 1.284, 9.793], [1.946, 6.832, 11.106], [3.071, 0.876, 6.182], [10.462, 2.067, 8.65], [6.827, 9.682, 12.693], [0.745, 7.688, 11.8], [7.531, 6.714, 9.716], [0.062, 4.186, 12.082], [0.383, 4.378, 10.531], [8.069, 3.63, 13.486], [9.867, 8.515, 12.165], [5.53, 9.39, 11.774], [1.106, 8.886, 6.193], [8.628, 7.577, 11.858], [4.436, 5.568, 5.795], [0.708, 10.421, 5.733], [0.783, 3.111, 9.654], [4.964, 9.688, 5.794], [10.241, 6.297, 6.589], [1.336, 2.779, 5.69], [3.645, 9.539, 15.74], [4.503, 3.272, 11.006], [8.091, 1.585, 11.851], [7.095, 2.479, 12.812], [9.531, 0.983, 11.435], [2.892, 6.363, 12.38], [9.422, 4.973, 10.074], [2.011, 4.146, 6.323], [0.063, 1.417, 12.691], [1.316, 8.785, 7.82], [4.153, 4.334, 8.275], [3.336, 3.709, 12.048], [5.995, 3.208, 6.266], [0.04, 7.7, 5.811], [4.352, 5.691, 7.416], [9.738, 9.882, 11.349], [10.012, 8.808, 13.752], [7.597, 3.036, 6.16], [9.241, 5.176, 5.921], [3.029, 10.21, 9.368], [3.223, 4.896, 13.169], [7.195, 7.019, 11.276], [9.753, 3.099, 7.632], [5.859, 7.875, 11.225], [5.626, 4.54, 5.401], [3.855, 8.33, 7.715], [4.02, 8.399, 6.085], [4.667, 7.1, 5.349], [5.421, 1.825, 5.662], [1.115, 1.322, 7.841], [5.571, 10.318, 10.402], [2.792, 3.655, 7.676], [5.012, 0.698, 8.012], [2.661, 8.774, 8.737], [3.067, 4.83, 5.281], [5.933, 3.081, 11.774], [8.626, 5.834, 8.977], [0.347, 0.027, 16.98], [1.292, 1.952, 15.376], [2.024, 1.923, 22.718], [3.72, 5.491, 17.016], [3.71, 9.351, 18.669], [5.448, 8.263, 18.576], [7.274, 8.321, 22.291], [2.022, 5.734, 21.196], [0.274, 8.322, 22.293], [0.274, 3.07, 22.293], [7.274, 6.848, 20.903], [9.033, 0.141, 18.971], [0.273, 9.572, 20.708], [3.615, 8.123, 16.692], [0.274, 1.599, 20.903], [5.525, 7.176, 22.717], [0.274, 4.322, 20.71], [5.555, 6.823, 16.958], [9.022, 9.615, 22.664], [1.96, 0.228, 19.088], [2.069, 5.514, 19.063], [7.453, 7.746, 17.102], [9.023, 1.923, 22.717], [10.308, 2.543, 17.688], [3.774, 8.32, 22.294], [7.273, 1.598, 20.903], [5.561, 1.455, 17.378], [5.523, 5.734, 21.195], [5.798, 7.108, 15.119], [7.186, 10.495, 17.092], [5.498, 5.47, 19.043], [9.142, 8.07, 18.851], [2.023, 7.174, 22.719], [0.305, 7.786, 16.879], [5.523, 0.485, 21.192], [9.024, 7.174, 22.718], [5.316, 0.3, 18.984], [2.048, 8.133, 18.804], [3.772, 4.32, 20.712], [0.271, 9.245, 18.574], [7.273, 9.571, 20.707], [2.027, 6.699, 17.366], [3.772, 9.57, 20.71], [4.126, 9.505, 12.472], [2.021, 9.616, 22.667], [2.023, 0.485, 21.194], [0.274, 6.849, 20.904], [9.024, 0.486, 21.192], [5.524, 1.925, 22.718], [5.523, 4.366, 22.669], [6.897, 5.213, 16.847], [8.981, 5.136, 18.795], [7.274, 3.07, 22.293], [3.774, 1.598, 20.904], [0.54, 5.301, 17.011], [3.773, 6.847, 20.907], [7.271, 4.321, 20.71], [2.021, 4.365, 22.67], [7.071, 4.196, 18.539], [9.024, 5.735, 21.194], [7.377, 9.119, 18.591], [7.406, 2.512, 17.368], [5.468, 2.923, 18.834], [1.838, 1.564, 17.263], [3.827, 4.102, 18.542], [9.023, 4.364, 22.666], [2.09, 3.009, 18.7], [8.954, 1.141, 17.096], [5.524, 9.616, 22.666], [0.4, 4.172, 18.63], [9.095, 6.541, 17.036], [3.774, 3.07, 22.294], [4.577, 4.86, 14.052], [3.293, 0.067, 17.029], [2.409, 9.454, 14.742], [3.524, 4.007, 15.448], [10.221, 7.108, 14.436], [8.993, 0.748, 15.176], [8.918, 6.063, 15.184], [3.032, 8.405, 13.186], [6.729, 5.398, 14.244], [6.407, 1.719, 14.053], [5.117, 10.112, 15.543], [0.193, 3.298, 13.907], [3.865, 2.614, 16.919], [0.482, 0.054, 14.521], [7.009, 10.313, 14.568], [8.611, 4.701, 11.967]]}, "structure_after_r2SCAN": {"cell_angstrom": [10.5, 10.5, 28.0], "elements": "O O O O O Si O Si O O O O Si O Si O Si O Si O O O O Si O Si Si Si O Si O O O Si O Si Si O Si Si O O Si O O Si O Si O O O O O O O Si Si O O O O Si O O O O O O Si O O Si O O O O Hf O Hf Hf Hf Hf O O O O O O O Hf O O O O O O Hf O Hf Hf O O O O O O Hf O O O O Hf O Hf O O O Hf O Hf O O O O Hf O O O O O Hf Hf Hf O O Hf Hf O O Hf O Hf Hf Hf O O O Li Li O O Li Lu O O Lu O Lu Lu Li", "tags": "1110100010101001100111111110100100011111110100100011001110100000010000101121112222212122212111212212111121221121212122222211221222121111121121121111111111111111", "positions_angstrom": [[3.988, 1.967, 10.19], [2.708, 7.725, 9.971], [6.816, 5.638, 12.122], [7.817, 4.798, 8.047], [1.407, 5.502, 10.178], [1.522, 1.25, 6.296], [5.402, 3.393, 7.79], [4.64, 0.647, 6.427], [1.615, 4.471, 14.088], [2.52, 8.545, 5.476], [4.322, 4.499, 9.864], [1.077, 5.396, 6.777], [4.392, 0.558, 9.508], [9.558, 6.74, 8.008], [8.636, 4.002, 6.891], [9.498, 1.331, 9.713], [1.802, 6.841, 10.956], [3.071, 0.876, 6.182], [10.462, 2.067, 8.65], [7.053, 9.622, 12.562], [0.509, 7.756, 11.274], [7.502, 6.713, 9.678], [-0.054, 4.152, 12.019], [0.338, 4.346, 10.492], [7.875, 3.511, 13.467], [9.699, 8.483, 11.908], [5.69, 9.381, 11.742], [1.106, 8.886, 6.193], [8.498, 7.406, 11.892], [4.436, 5.568, 5.795], [0.708, 10.421, 5.733], [0.783, 3.057, 9.68], [4.964, 9.688, 5.794], [10.241, 6.297, 6.589], [1.336, 2.779, 5.69], [3.023, 9.566, 15.537], [4.315, 3.321, 11.008], [7.773, 1.642, 11.626], [6.851, 2.403, 12.763], [9.2, 0.937, 11.293], [2.558, 6.413, 12.359], [9.374, 4.929, 10.051], [2.011, 4.146, 6.323], [-0.352, 1.322, 12.609], [1.316, 8.785, 7.82], [4.153, 4.334, 8.275], [3.084, 3.766, 11.973], [5.995, 3.208, 6.266], [0.04, 7.7, 5.811], [4.352, 5.691, 7.416], [9.37, 9.832, 11.116], [9.956, 8.654, 13.484], [7.597, 3.036, 6.16], [9.241, 5.176, 5.921], [3.005, 10.21, 9.384], [2.841, 4.922, 13.113], [7.069, 6.92, 11.217], [9.753, 3.099, 7.632], [5.78, 7.858, 11.161], [5.626, 4.54, 5.401], [3.855, 8.33, 7.715], [4.02, 8.399, 6.085], [4.667, 7.1, 5.349], [5.421, 1.825, 5.662], [1.115, 1.322, 7.841], [5.476, 10.337, 10.448], [2.792, 3.655, 7.676], [5.012, 0.698, 8.012], [2.661, 8.774, 8.737], [3.067, 4.83, 5.281], [5.696, 3.174, 11.849], [8.626, 5.834, 8.977], [-0.291, 0.002, 16.802], [0.746, 1.89, 15.215], [1.337, 1.867, 22.497], [3.056, 5.418, 16.822], [3.078, 9.3, 18.449], [4.752, 8.202, 18.322], [6.587, 8.264, 22.07], [1.335, 5.678, 20.975], [-0.414, 8.265, 22.073], [-0.413, 3.014, 22.072], [6.587, 6.791, 20.682], [8.386, 0.083, 18.788], [-0.414, 9.516, 20.488], [3.026, 8.062, 16.352], [-0.413, 1.543, 20.683], [4.838, 7.119, 22.496], [-0.413, 4.266, 20.49], [4.867, 6.758, 16.674], [8.334, 9.558, 22.444], [1.28, 0.204, 18.918], [1.374, 5.482, 18.85], [6.772, 7.317, 17.258], [8.336, 1.867, 22.496], [9.654, 2.497, 17.437], [3.087, 8.264, 22.074], [6.586, 1.542, 20.682], [4.959, 1.373, 17.15], [4.836, 5.678, 20.974], [5.479, 7.276, 14.952], [6.594, 10.278, 16.908], [4.83, 5.42, 18.836], [8.582, 8.039, 18.624], [1.336, 7.118, 22.499], [-0.238, 7.822, 16.696], [4.835, 0.429, 20.972], [8.336, 7.117, 22.498], [4.632, 0.255, 18.766], [1.464, 8.079, 18.591], [3.084, 4.264, 20.491], [-0.301, 9.232, 18.372], [6.586, 9.515, 20.486], [1.421, 6.654, 17.139], [3.084, 9.514, 20.489], [4.563, 9.533, 12.868], [1.334, 9.559, 22.447], [1.336, 0.429, 20.973], [-0.413, 6.792, 20.683], [8.336, 0.429, 20.971], [4.836, 1.868, 22.497], [4.836, 4.31, 22.449], [5.905, 4.931, 16.485], [8.308, 5.08, 18.543], [6.586, 3.014, 22.073], [3.086, 1.542, 20.684], [-0.107, 5.277, 16.795], [3.086, 6.791, 20.686], [6.584, 4.265, 20.489], [1.333, 4.309, 22.449], [6.378, 4.165, 18.234], [8.337, 5.678, 20.974], [6.737, 8.961, 18.424], [6.78, 2.393, 17.171], [4.84, 2.878, 18.631], [1.187, 1.537, 17.104], [3.182, 4.031, 18.347], [8.336, 4.307, 22.446], [1.421, 2.987, 18.53], [8.313, 1.014, 16.883], [4.837, 9.56, 22.446], [-0.275, 4.114, 18.404], [8.635, 6.572, 16.91], [3.086, 3.014, 22.074], [4.155, 4.951, 14.048], [2.391, -0.12, 16.83], [2.036, 9.548, 14.319], [3.048, 3.988, 15.358], [9.035, 7.057, 13.798], [8.394, 0.43, 15.026], [8.201, 6.141, 15.093], [3.037, 8.586, 12.936], [6.292, 5.347, 14.162], [6.078, 1.582, 13.901], [4.434, 10.372, 15.62], [-0.234, 3.244, 13.82], [3.211, 2.493, 16.777], [-0.059, -0.032, 14.392], [6.296, 10.07, 14.4], [8.368, 4.505, 11.799]]}, "run_times": ["melt and quench of 2 cells with the learned potential PET-MAD, 64 runs (160 atoms): 1,886 to 5,383 s each on 4 vCPUs (AMD EPYC, Intel Xeon).", "r²SCAN relaxation, 128 runs (160 atoms): 102 to 1,441 s each on 16 vCPUs (AMD EPYC, Intel Xeon).", "HSE06 single point, 4 runs (160 atoms): 375 to 519 s each on 16 vCPUs (AMD EPYC)."]}